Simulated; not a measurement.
{"formula": "Pd6Ag5Zn", "space_group": "Cmmm", "property": "relaxed structure and formation energy", "method": {"name": "r²SCAN", "program": "dft", "known_error": "On alloys and other crystals with few anions or none in our tests, it missed measured formation enthalpies by 0.05 eV per atom and volumes by 1.5% on average. Its competing phases and elements may have used any of our builds. Put on one zero, their energies agreed within 0.13 meV per atom in nine of ten, but about one magnetic run in fifty ended in another state."}, "notes": ["A learned potential took the relaxation's first steps, and DFT finished it. No distortion of lower symmetry was looked for, except any that an order of spins or orbitals brings, so the crystal may be unstable against one.", "The hull is built from a list of measured and predicted phases of these elements, in the same method. Most of those were relaxed by a learned potential and then loosely by DFT, which in a few left the potential's cell as it was.", "In our tests the cohesive energies of 22 transition metals missed by 0.4 eV per atom on average, and a compound carries its elements' errors in proportion.", "The states at the Fermi level are averaged over about 0.1 eV.", "A label such as Pd1 counts that element's sites, in the structure's order.", "The formation energy is relative to fcc Pd (ferromagnetic in r²SCAN, unlike the real metal; the moments lower that metal by about 10 meV per Pd atom), fcc Ag and hcp Zn.", "Our list of phases has no other structure of this formula, so none was compared."], "structure": {"cell": {"a": 4.117, "b": 12.337, "c": 7.433}, "sites": [["Pd", "4k", 0, 0, 0.2639], ["Pd", "8n", 0, 0.338, 0.2557], ["Ag", "2b", 0.5, 0, 0], ["Ag", "4i", 0, 0.167, 0], ["Ag", "4j", 0, 0.1689, 0.5], ["Zn", "2c", 0.5, 0, 0.5]], "relaxed_in": "r²SCAN", "before_relaxation": {"source": "a calculated one from the Alexandria database", "space_group": "Cmmm", "cell": {"a": 4.124, "b": 12.319, "c": 7.669}, "sites": [["Pd", "4k", 0, 0, 0.2617], ["Pd", "8n", 0, 0.3373, 0.2555], ["Ag", "2b", 0.5, 0, 0], ["Ag", "4i", 0, 0.167, 0], ["Ag", "4j", 0, 0.168, 0.5], ["Zn", "2c", 0.5, 0, 0.5]]}}, "values": {"formation_energy_eV_per_atom": -0.141, "energy_above_hull_meV_per_atom": 38, "cohesive_energy_eV_per_atom": 3.51, "band_gap_eV": 0.0, "states_at_fermi_level_per_eV_per_atom": 0.39, "unenhanced_sommerfeld_coefficient_mJ_per_K2_per_mol_of_atoms": 0.92, "density_g_per_cm3": 10.94, "volume_Å3_per_atom": 15.73, "magnetic_order": "none", "dimensions_of_bonding": 3, "is_polar": false, "nearest_neighbours_Å": {"Pd–Zn": 2.7, "Pd–Ag": 2.72}, "neighbours": {"Pd1": "2 Zn at 2.70 Å, 6 Ag (2 at 2.72 and 4 at 2.84 Å) and 4 Pd at 2.87 Å [cuboctahedron]", "Pd2": "1 Zn at 2.70 Å, 7 Ag at 2.75 to 2.84 Å and 4 Pd (2 at 2.87 and 2 at 2.99 Å) [cuboctahedron]", "Ag1": "8 Pd (4 at 2.76 and 4 at 2.84 Å) and 4 Ag at 2.91 Å [cuboctahedron]", "Ag2": "8 Pd (4 at 2.80 and 4 at 2.84 Å) and 4 Ag (2 at 2.90 and 2 at 2.91 Å) [cuboctahedron]", "Ag3": "8 Pd (2 at 2.72, 4 at 2.75 and 2 at 2.77 Å), 2 Ag at 2.87 Å and 2 Zn at 2.93 Å [cuboctahedron]", "Zn": "8 Pd at 2.70 Å and 4 Ag at 2.93 Å [cuboctahedron]"}, "lowest_mixture_of_other_formulas": [{"formula": "PdAg", "space_group": "R-3m", "share_of_atoms": 0.667, "formation_energy_eV_per_atom": -0.076, "structure_is_from": "the Materials Project"}, {"formula": "Pd2AgZn", "space_group": "P4/mmm", "share_of_atoms": 0.333, "formation_energy_eV_per_atom": -0.383, "structure_is_from": "OQMD"}], "energy_above_that_mixture_meV_per_atom": 38}, "notes_on_the_results": {"notes": ["No lower state came from starting with parallel spins."]}, "run_times": {"relaxation_and_ground_state": ["The learned potential PET-MAD, first guess at the structure, which DFT may not use (12 atoms): 17 s on 4 vCPUs (AMD EPYC).", "r²SCAN single point, 4 runs (12 atoms): from 9 s (48 k-points, spin-polarised) to 26 s (162 k-points, light settings) on 4 vCPUs, summing to 64 s.", "r²SCAN single point (12 atoms, 480 k-points): 17 s on 16 vCPUs (Intel Xeon).", "r²SCAN relaxation (12 atoms, 225 k-points, 7 steps): 10 s on 16 vCPUs (AMD EPYC).", "r²SCAN single point with band energies (12 atoms, 240 k-points, bands at 208 k-points): 27 s on 16 vCPUs (Intel Xeon).", "Together these used 20 vCPU-minutes."]}}